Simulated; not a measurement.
{"formula": "BiSb7Te12", "space_group": "C2/m", "property": "vacancy", "of": {"defect": "Bi vacancy", "charge": 0}, "method": {"name": "r²SCAN+rVV10 supercell, relaxed in a fixed cell", "program": "dft", "known_error": "In 25 pure metals the vacancy's energy was 0.3 eV from the measured one on average and up to 1.1 eV off, and five vacancies other than O's in compounds with a gap were 0.2 to 1.1 eV too low; no alloy or metallic compound was checked, and of magnetic compounds only two oxides, whose O vacancies were 0.3 and 0.9 eV too high."}, "notes": ["It is in a supercell of 80 atoms that repeats every 13.7 Å.", "In the compound the chemical potential of Bi is at most its element's, and wherever it is lower, the vacancy costs less by as much.", "This functional tends to spread holes that may really be localised, with a distortion and a deep level, and no starting structure was made to localise a single one.", "Only the neutral defect was calculated, though in a crystal with a gap a charged one may cost less.", "The values leave out spin–orbit coupling.", "The remaining notes are on the crystal's structure and ground state.", "The ground state's band edges weren't searched for again with spin–orbit coupling, so its gap with that may be too wide. The ground state's two gaps alone don't show whether spin–orbit coupling has inverted the bands.", "Without spin–orbit coupling, the gap in r²SCAN+rVV10 of a compound of Pb, Bi or Po can be far wider than the real one, as it is in PbTe and Bi₂Te₃.", "With spin–orbit coupling a gap in r²SCAN+rVV10 is usually too narrow, unless the bands are inverted, so it needn't be nearer the real one than the gap without."], "caution": "Some of these results are doubtful; see the notes after them.", "values": {"formation_energy_with_its_atom_put_in_its_element_eV": 0.87, "the_same_with_no_atom_moved_eV": 1.54, "element_as": "rhombohedral Bi (space group R-3m)", "change_of_net_moment_muB": null}, "structure": {"cell": {"a": 14.898, "b": 17.192, "c": 11.474, "beta": 115.62}, "sites": [["Bi", "4i", 0.1035, 0, 0.8066], ["Sb", "4i", 0.3949, 0, 0.1879], ["Sb", "8j", 0.1004, 0.2498, 0.8055], ["Sb", "8j", 0.146, 0.375, 0.1919], ["Sb", "8j", 0.1477, 0.1257, 0.1908], ["Te", "2a", 0, 0, 0], ["Te", "2b", 0, 0.5, 0], ["Te", "4g", 0, 0.2499, 0], ["Te", "4i", 0.2198, 0, 0.6411], ["Te", "4i", 0.2852, 0, 0.3531], ["Te", "8j", 0.0341, 0.3754, 0.3547], ["Te", "8j", 0.0393, 0.1284, 0.3591], ["Te", "8j", 0.215, 0.2503, 0.6455], ["Te", "8j", 0.2491, 0.3741, -0.0004]], "relaxed_in": "r²SCAN+rVV10", "starting_structure": "an ordered model of a disordered alloy, made by putting other elements into a structure from the Materials Project or the Crystallography Open Database and relaxing it with the learned potential PET-OMat"}, "ground_state": {"method": "r²SCAN+rVV10", "program": "dft", "energy_above_hull_meV_per_atom": 0, "magnetic_order": "none"}, "notes_on_the_results": {"notes": ["Relaxing moves the nearest atoms: 6 Te by 0.09 Å inwards on average.", "It has no moment in this cell, where both spins share an odd number of electrons equally, though a lone vacancy would have at least one unpaired. The crystal's gap in r²SCAN+rVV10 is 0.32 eV, and the vacancy leaves 3.0 holes in the valence band or near it. Electrons or holes crowd the band of so small a cell, and an estimate of that, 0.91 eV, has been taken off the energy. Even so, the vacancy's energy can lie 0.5 eV from a lone one's.", "A learned potential (PET-OMat) gave DFT its first guess, and found no other low minimum by pushing the atoms around this vacancy. Four further starting structures for DFT had a new bond between two of the vacancy's anions. Those gave no clearly lower form."]}, "run_times": {"this_property": ["The learned potential PET-OMat, relaxations of a supercell with a vacancy (79 atoms, 1 defect position): 28 s on 16 vCPUs (Intel Xeon).", "r²SCAN+rVV10 relaxation in a fixed cell, 6 runs (4 k-points): from 57 s (80 atoms, 6 steps) to 1.9 min (79 atoms, 8 steps) on 16 vCPUs (AMD EPYC), summing to 9.0 min.", "r²SCAN+rVV10 single point, 12 runs (79 atoms): from 30 s (4 k-points) to 2.2 min (18 k-points) on 16 vCPUs (AMD EPYC), summing to 17 min.", "r²SCAN+rVV10 single point, 2 runs (40 atoms): 62 s (2×2×2 k-mesh) and 70 s (36 k-points) on 4 vCPUs (Intel Xeon 6975P-C).", "Together these used 7.2 vCPU-hours.", "Its runs, timed or not, include those on the perfect crystal, but not any shared ones behind its element's energy."]}}